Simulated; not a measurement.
{"formula": "Li3PO4", "space_group": "Pmn2_1", "property": "self-trapping of a carrier as a small polaron", "of": {"carrier": "electron"}, "method": {"name": "r²SCAN supercell at one k-point, searched from several distortions in PBEsol, with the carrier's self-interaction avoided by taking its energy from an orbital of the distorted, neutral cell and its forces from a run with a twentieth of it", "program": "VASP 6.6.1, with our DFT code for the permittivities", "known_error": "In 34 cases in oxides and halides, of which only three were free holes, it agreed with measurement on whether a carrier traps itself."}, "notes": ["A starting distortion around a single atom was calculated for Li, and for no other element.", "Only a few of the crystal's bonds and sites were distorted, so a trap elsewhere isn't ruled out.", "The remaining notes are on the crystal's structure and ground state.", "The gap in r²SCAN is typically 20 to 30% too narrow, by our tests."], "structure": {"cell": {"a": 6.086, "b": 5.213, "c": 4.83}, "sites": [["Li", "2a", 0, 0.1581, 0], ["Li", "4b", 0.2473, 0.3272, 0.5009], ["P", "2a", 0, 0.8254, 0.509], ["O", "2a", 0, 0.1065, 0.4072], ["O", "2a", 0, 0.8198, 0.8285], ["O", "4b", 0.2082, 0.6865, 0.4026]], "relaxed_in": "r²SCAN", "starting_structure": "a measured one from the Crystallography Open Database"}, "values": {"trapping_energy_eV": 0.0}, "ground_state": {"method": "r²SCAN", "program": "our DFT code", "energy_above_hull_meV_per_atom": 0, "magnetic_order": "none"}, "notes_on_the_results": {"notes": ["The supercell has 128 atoms, and its images lie 11.4 Å apart. In that cell, at one mean-value k-point, away from Γ, VASP relaxed three starting distortions with PBEsol, in which none bound the electron, and then the likeliest of them with r²SCAN. In r²SCAN, at that k-point, the undistorted cell's lowest empty orbital is 55% on O, 37% on Li and 8% on P, counting only what lies within spheres about the atoms, which would miss much of it if it is s-like.", "No self-trapped electron was found. From the likeliest starting structure it spread too far to count as localised in both functionals, even when the forces that it exerts on the atoms were artificially increased. So the trapping energy is given as 0. A large polaron, wider than the cell, isn't ruled out."]}, "run_times": {"this_property": ["Our DFT code, r²SCAN single point (16 atoms, 72 k-points): 5 s on 4 vCPUs (AMD EPYC 9R45).", "Our DFT code, r²SCAN DFPT Γ-point phonons, permittivity and Born charges with their ground state (16 atoms, 72 k-points, further k-points of its own for the field's response): 23 s on 16 vCPUs (AMD EPYC)."]}}